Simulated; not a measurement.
{"formula": "Li2GeF6", "space_group": "P4_2/mnm", "property": "point defect", "of": {"defect": "interstitial Li"}, "method": {"name": "HSE06 supercell at one k-point, with the atoms held where r²SCAN left them after a search in PBEsol, and corrected for its size", "program": "VASP 6.6.1, with our DFT code for the band gap and the permittivities, and pydefect 0.10.1 for the correction"}, "notes": ["Charges from +1 to −1 were calculated, in a supercell of 90 atoms whose images lie 9.9 Å apart. There, at one mean-value k-point, away from Γ, VASP relaxed seven defect structures with PBEsol, and then, with r²SCAN, the best at each charge that the defect held. A relaxation stops, often at its first step in the second functional, once it is predicted to gain under 4 meV more in the first or 8 meV in the second, and that gain is counted. One that runs out of steps may have up to 50 meV left. The size correction (after Kumagai and Oba) uses a static permittivity of 5.6 to 6.3 by axis.", "A charge more negative than 0 would be unusual for this defect, and isn't counted.", "Only its likeliest places were calculated, so a lower one may have been missed. Only the nearest neighbours are listed, so longer bonds may be left out.", "The remaining notes are on the crystal's structure and ground state.", "The gap of a halide in r²SCAN is typically 25 to 35% too narrow, by our tests."], "caution": "Some of these results are doubtful; see the notes after them.", "values": {"host_band_gap_eV": 8.81, "stable_charges": [1], "further_charges_may_be_stable": true, "transition_levels": []}, "structure": {"cell": {"a": 4.558, "c": 8.756}, "sites": [["Li", "4e", 0, 0, 0.3384], ["Ge", "2a", 0, 0, 0], ["F", "4f", 0.2805, 0.2805, 0], ["F", "8j", 0.3096, 0.3096, 0.3493]], "relaxed_in": "r²SCAN", "starting_structure": "a calculated one from the Materials Project"}, "ground_state": {"method": "r²SCAN", "program": "our DFT code", "energy_above_hull_meV_per_atom": 0, "magnetic_order": "none"}, "notes_on_the_results": {"notes": ["VASP then ran HSE06 on three of the defect's structures and on the perfect cell, with the atoms held. Those are the states that were stable in r²SCAN or might become so, and the hybrid hasn't tested any other charge. The valence-band top is the perfect cell's highest level, moved by r²SCAN's step from its k-point to the true top, and the gap of 8.8 eV is HSE06's by our DFT code.", "The study in r²SCAN has these doubts. At a charge of −1, but for the move of the conduction-band bottom to HSE06's, electrons are bound hardly more deeply than in the perfect crystal, if at all, and may lie on the host. So that charge isn't counted. Whether a charge more negative than +1 is stable isn't known, since that turns on an energy that this method can't give. The hybrid ran only on its structures, so a level beside a charge of −1 isn't settled here either.", "As the Fermi level rises through the gap, the defect's charge seems to go from +1 to −1. (+1/−1) isn't settled, and came out 6.87 eV above the valence-band top and 1.94 eV below the conduction-band bottom. It takes more than one electron at once (negative U), and there the charge 0 lies 0.37 eV higher.", "Counting from the valence-band top, the study from r²SCAN's energies, in the same gap, has (+1/−1) at 6.90 eV. Not all of that study's levels are settled.", "At a charge of +1, it has 4 F at 1.85 Å. At a charge of −1, it has 4 F at 1.77 to 1.97 Å.", "At a charge of −1 the defect has more electrons than its kind usually holds. The extra electrons may be trapped on the host's atoms beside it, and no run shows whether they would be lower if trapped far away.", "HSE06 often makes so wide a gap too narrow, by a few tenths of an eV or, in the widest, by over 2 eV, so levels may lie further from one edge or both than is given, and one just inside the true gap may be missed."], "on_the_method": {"known_error": "This sort of defect wasn't checked systematically, but donors' levels deeper than 0.1 eV were 0.3 eV from measured ones on average, and anion vacancies' 0.5 eV."}}, "run_times": {"this_property": ["Our DFT code, r²SCAN single point (18 atoms, 75 k-points): 6 s on 4 vCPUs (AMD EPYC).", "Our DFT code, HSE06 single point with band energies (18 atoms, 32 k-points, bands at 1 k-point): 19 s on 16 vCPUs (Intel Xeon).", "Our DFT code, r²SCAN single point with band energies (18 atoms, 128 k-points, bands at 4 k-points): 16 s on 4 vCPUs (Intel Xeon).", "Our DFT code, r²SCAN DFPT Γ-point phonons, permittivity and Born charges with their ground state (18 atoms, 75 k-points, further k-points of its own for the field's response): 36 s on 16 vCPUs (AMD EPYC).", "pydefect, finite-size charge corrections, 9 runs: 2 s each on 4 vCPUs, summing to 18 s.", "Its runs, timed or not, include those on the perfect crystal, and the semilocal search for the defect's structures."]}}